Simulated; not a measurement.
{"material": "amorphous Ga₀.₆Hf₀.₄O₁.₇ on Si", "family": "amorphous insulators on silicon, germanium and other cubic channels", "design": {"channel": "Si", "host": "Ga", "guest": "Hf", "share": 0.4, "nitrogen": 0}, "what": "one periodic stack of amorphous Ga₀.₆Hf₀.₄O₁.₇ and Si(001), with two interfaces", "formula": "Ga28Hf19O96Si88", "method": "A stack is periodic, with two abrupt interfaces on Si(001), and has no native oxide, interlayer, hydrogen or fixed charge. The insulator has just enough extra anions to take the electrons of the faces' cut bonds. The insulator was melted and quenched between the faces by the learned potential PET-MAD, with every mass set to 25 u, under restraints that keep the channel whole, its back bonds free of anions, the anions apart and the film unpolarised. Then r²SCAN relaxed it for up to about eight steps at one k-point, with the channel's inner planes held, and lined up the two sides by the potentials at their atoms. The insulator's edges are medians over 6 cells of the glass alone, which PET-MAD quenched and r²SCAN relaxed. They are from PBE0 with 1/ε∞ of exact exchange, in one snapshot of PET-MAD's zero-point and 300 K vibrations. The channel's edges are HSE06's at r²SCAN's lattice, with the valence edge raised as spin–orbit coupling raises r²SCAN's. The code is our DFT code, but for the channel's lattice and spin–orbit shift and the glass's ε∞, which are VASP's.", "check_against_measurements": {"summary": "This method failed its check, against internal photoemission from one group on 12 channels and photoemission from seven groups on silicon. Between channels, a change in the insulator's conduction edge over the channel's valence edge was 0.68 eV off (root mean square), where 0.5 was allowed and predicting no change gives 0.70. A change of insulator was 0.69 eV off for electrons, against 0.64, and 0.87 for holes, against 0.92. Without silica, both were about twice as far off as predicting no change. Against internal photoemission, the conduction edges of insulators other than silica lay 0.5 eV too low on silicon, on average, and 0.5 eV too high on germanium. Barriers for holes were 0.7 eV too high on average, and Al₂O₃'s and HfO₂'s on silicon 0.9 to 2.3 eV too high. Nine of the alloy channels weren't compared, SiGe among them. The channel's gap, which the barrier for electrons subtracts, is unchecked, as are the density, the permittivity and the bonds.", "properties": {}}, "caveats": ["The potential feels no long-range field, and it sets where the ions near the interface end up, and so the interface's dipole. Melting eight pairs again in r²SCAN moved their mean barriers by up to 0.7 eV, and the standard errors leave that out.", "A stack has a gap if r²SCAN gives it over 0.3 eV at its one k-point. The others are averaged in, and the mean is unsound if they are the majority.", "By our own rule, a cell is partly crystallised if its cations' strongest Bragg peak is over half a perfect crystal's. Glassy ones have 0.15 to 0.4 of it, and some lie between.", "The hybrid's gaps of these glasses can miss those of real films by about 2 eV either way. Silica's is 9.9 eV against a measured 8.9 (Afanas'ev and Stesmans, 2000)."], "this_stack": {"electron_barrier_ev": null, "hole_barrier_ev": null, "r2scan_gap_at_one_k_point_ev": 0.033}, "mean_of_all_stacks": {"electron_barrier_ev": null, "hole_barrier_ev": null, "percent_with_a_gap": 20.0}, "partly_crystallised": false, "strongest_bragg_peak_of_the_cations": 0.238, "mean_atom_of_the_channel_faces": {"bonds_to_insulator_anions": 2.0, "bonds_to_insulator_cations": 0.0, "bonds_along_the_face": 0.0, "share_with_under_four_bonds": 0.0}, "largest_force_left_ev_angstrom": 0.044, "quench_ps": 14.4, "structure_from_learned_potential": {"lattice_angstrom": [[10.88, 0.0, 0.0], [0.0, 10.88, 0.0], [0.0, 0.0, 31.519]], "sites_fractional": [["Si", 0.0252, 0.0261, 0.4322], ["Si", 0.2278, 0.239, 0.4308], ["Si", 0.0146, 0.5288, 0.4264], ["Si", 0.2382, 0.7184, 0.4332], ["Si", 0.5207, 0.0058, 0.4332], ["Si", 0.7283, 0.2196, 0.4306], ["Si", 0.5355, 0.5065, 0.437], ["Si", 0.7219, 0.7378, 0.432], ["Si", 0.1189, 0.3751, 0.3868], ["Si", 0.3734, 0.1215, 0.392], ["Si", 0.1323, 0.8733, 0.392], ["Si", 0.3798, 0.609, 0.3917], ["Si", 0.6302, 0.3703, 0.3889], ["Si", 0.8773, 0.1213, 0.3882], ["Si", 0.6193, 0.8717, 0.3857], ["Si", 0.8715, 0.6384, 0.3874], ["Si", 0.9961, 0.2493, 0.3445], ["Si", 0.2519, 0.9988, 0.3466], ["Si", 0.0029, 0.7575, 0.3457], ["Si", 0.251, 0.4969, 0.3455], ["Si", 0.4976, 0.2486, 0.3469], ["Si", 0.7504, 0.997, 0.3451], ["Si", 0.4934, 0.7434, 0.3457], ["Si", 0.7522, 0.5008, 0.3459], ["Si", 0.125, 0.125, 0.302], ["Si", 0.375, 0.375, 0.302], ["Si", 0.125, 0.625, 0.302], ["Si", 0.375, 0.875, 0.302], ["Si", 0.625, 0.125, 0.302], ["Si", 0.875, 0.375, 0.302], ["Si", 0.625, 0.625, 0.302], ["Si", 0.875, 0.875, 0.302], ["Si", 0.0, 0.0, 0.2589], ["Si", 0.25, 0.25, 0.2589], ["Si", 0.0, 0.5, 0.2589], ["Si", 0.25, 0.75, 0.2589], ["Si", 0.5, 0.0, 0.2589], ["Si", 0.75, 0.25, 0.2589], ["Si", 0.5, 0.5, 0.2589], ["Si", 0.75, 0.75, 0.2589], ["Si", 0.125, 0.375, 0.2157], ["Si", 0.375, 0.125, 0.2157], ["Si", 0.125, 0.875, 0.2157], ["Si", 0.375, 0.625, 0.2157], ["Si", 0.625, 0.375, 0.2157], ["Si", 0.875, 0.125, 0.2157], ["Si", 0.625, 0.875, 0.2157], ["Si", 0.875, 0.625, 0.2157], ["Si", 0.0, 0.25, 0.1726], ["Si", 0.25, 0.0, 0.1726], ["Si", 0.0, 0.75, 0.1726], ["Si", 0.25, 0.5, 0.1726], ["Si", 0.5, 0.25, 0.1726], ["Si", 0.75, 0.0, 0.1726], ["Si", 0.5, 0.75, 0.1726], ["Si", 0.75, 0.5, 0.1726], ["Si", 0.125, 0.125, 0.1294], ["Si", 0.375, 0.375, 0.1294], ["Si", 0.125, 0.625, 0.1294], ["Si", 0.375, 0.875, 0.1294], ["Si", 0.625, 0.125, 0.1294], ["Si", 0.875, 0.375, 0.1294], ["Si", 0.625, 0.625, 0.1294], ["Si", 0.875, 0.875, 0.1294], ["Si", 0.9959, 0.0061, 0.0863], ["Si", 0.2519, 0.2511, 0.087], ["Si", 0.9981, 0.5021, 0.0842], ["Si", 0.2495, 0.7518, 0.0838], ["Si", 0.5009, 0.0013, 0.0844], ["Si", 0.7473, 0.254, 0.0841], ["Si", 0.4914, 0.5089, 0.0855], ["Si", 0.7521, 0.7489, 0.0841], ["Si", 0.1342, 0.3811, 0.0437], ["Si", 0.3718, 0.1277, 0.0423], ["Si", 0.1225, 0.8837, 0.0438], ["Si", 0.3738, 0.6335, 0.036], ["Si", 0.6166, 0.3852, 0.0436], ["Si", 0.878, 0.1335, 0.0401], ["Si", 0.6319, 0.8819, 0.0407], ["Si", 0.8734, 0.6207, 0.0376], ["Si", 0.0288, 0.2453, 0.9998], ["Si", 0.2237, 0.0285, 0.9985], ["Si", 0.9883, 0.7719, 0.9994], ["Si", 0.2676, 0.4794, 0.9931], ["Si", 0.4763, 0.275, 0.0009], ["Si", 0.7831, 0.9828, 0.9955], ["Si", 0.5232, 0.7491, 0.9948], ["Si", 0.7124, 0.5226, 0.9944], ["Hf", 0.6218, 0.3528, 0.8158], ["O", 0.9645, 0.5889, 0.7826], ["O", 0.2052, 0.5093, 0.9438], ["O", 0.0927, 0.1148, 0.6548], ["O", 0.3659, 0.5885, 0.639], ["Hf", 0.0985, 0.7932, 0.5872], ["O", 0.6036, 0.1702, 0.8249], ["O", 0.9055, 0.2842, 0.7227], ["Ga", 0.8245, 0.7956, 0.6514], ["O", 0.1833, 0.2994, 0.8857], ["Ga", 0.9746, 0.0113, 0.6348], ["O", 0.3617, 0.0388, 0.7862], ["Ga", 0.6426, 0.3175, 0.9268], ["O", 0.9224, 0.6547, 0.6965], ["O", 0.9155, 0.4592, 0.5652], ["O", 0.992, 0.3321, 0.9602], ["O", 0.4788, 0.8098, 0.6338], ["O", 0.3075, 0.0416, 0.8777], ["O", 0.4301, 0.2323, 0.5407], ["O", 0.6922, 0.2765, 0.5655], ["Ga", 0.6513, 0.8912, 0.5123], ["Hf", 0.1318, 0.1079, 0.8723], ["Ga", 0.3506, 0.1252, 0.5767], ["Ga", 0.8326, 0.0814, 0.9009], ["O", 0.0881, 0.631, 0.6164], ["O", 0.1334, 0.4246, 0.5352], ["O", 0.3652, 0.2484, 0.8244], ["O", 0.6653, 0.2807, 0.6722], ["O", 0.7024, 0.8554, 0.6133], ["O", 0.2887, 0.5437, 0.8499], ["O", 0.2165, 0.6484, 0.7711], ["O", 0.5498, 0.2209, 0.9607], ["O", 0.7622, 0.4534, 0.838], ["O", 0.8512, 0.2282, 0.8109], ["O", 0.8322, 0.0525, 0.7574], ["Hf", 0.0538, 0.2945, 0.6826], ["O", 0.2759, 0.9715, 0.9563], ["O", 0.7912, 0.6447, 0.6259], ["Ga", 0.7599, 0.3687, 0.7161], ["O", 0.5028, 0.9378, 0.4791], ["Hf", 0.3683, 0.8399, 0.529], ["O", 0.9666, 0.1825, 0.8879], ["O", 0.1036, 0.1275, 0.8095], ["O", 0.2217, 0.902, 0.6249], ["O", 0.7771, 0.9853, 0.8552], ["O", 0.1918, 0.1925, 0.5557], ["Ga", 0.4629, 0.9497, 0.7483], ["O", 0.4805, 0.8268, 0.9552], ["O", 0.8216, 0.0598, 0.6569], ["O", 0.0474, 0.9624, 0.8942], ["O", 0.6282, 0.6233, 0.4412], ["Hf", 0.2595, 0.1961, 0.7716], ["O", 0.4359, 0.3716, 0.654], ["O", 0.5942, 0.9505, 0.7946], ["O", 0.2818, 0.7403, 0.5726], ["O", 0.433, 0.9828, 0.5681], ["O", 0.7728, 0.2636, 0.4767], ["Hf", 0.6544, 0.8343, 0.8432], ["O", 0.299, 0.9587, 0.7118], ["O", 0.1256, 0.6206, 0.4444], ["O", 0.6057, 0.5997, 0.6677], ["O", 0.3089, 0.7569, 0.4755], ["Ga", 0.228, 0.8056, 0.7366], ["O", 0.2824, 0.3154, 0.4696], ["O", 0.3979, 0.794, 0.7571], ["O", 0.9212, 0.2852, 0.633], ["Hf", 0.4532, 0.0688, 0.8391], ["O", 0.1276, 0.134, 0.4486], ["Hf", 0.0067, 0.5527, 0.5241], ["Ga", 0.2783, 0.3286, 0.5269], ["Ga", 0.1141, 0.5164, 0.7654], ["O", 0.9421, 0.4926, 0.4693], ["O", 0.2145, 0.7209, 0.6854], ["Ga", 0.0866, 0.8054, 0.9058], ["O", 0.7862, 0.8435, 0.7074], ["O", 0.8821, 0.8724, 0.9879], ["O", 0.5227, 0.4442, 0.4836], ["Ga", 0.3173, 0.7558, 0.6362], ["Hf", 0.4852, 0.201, 0.6762], ["O", 0.5704, 0.0381, 0.7104], ["Hf", 0.9131, 0.7567, 0.7519], ["Hf", 0.0283, 0.3265, 0.5798], ["O", 0.1237, 0.1362, 0.9837], ["O", 0.7488, 0.2344, 0.8929], ["O", 0.5168, 0.7117, 0.8331], ["O", 0.3474, 0.1356, 0.6364], ["Hf", 0.7435, 0.2061, 0.6238], ["O", 0.0564, 0.73, 0.9569], ["O", 0.7255, 0.4518, 0.9494], ["O", 0.1585, 0.3643, 0.628], ["Ga", 0.9649, 0.1744, 0.7697], ["Ga", 0.7414, 0.0815, 0.8078], ["O", 0.6244, 0.1137, 0.4392], ["O", 0.7523, 0.808, 0.4754], ["Hf", 0.6087, 0.6826, 0.6078], ["Ga", 0.4635, 0.5241, 0.6837], ["Ga", 0.873, 0.3161, 0.8629], ["O", 0.0647, 0.845, 0.7498], ["O", 0.2197, 0.9513, 0.5258], ["Ga", 0.3763, 0.8999, 0.9161], ["O", 0.4542, 0.5995, 0.9188], ["O", 0.0086, 0.7058, 0.8685], ["Ga", 0.777, 0.5498, 0.6755], ["Ga", 0.2695, 0.3791, 0.8431], ["O", 0.1877, 0.3778, 0.789], ["O", 0.4282, 0.5345, 0.7378], ["O", 0.9421, 0.195, 0.5442], ["Hf", 0.5714, 0.5677, 0.875], ["O", 0.0077, 0.9746, 0.5775], ["O", 0.3644, 0.4386, 0.5632], ["O", 0.5989, 0.5316, 0.5739], ["O", 0.5553, 0.7884, 0.547], ["Ga", 0.7404, 0.0065, 0.7098], ["O", 0.8002, 0.7574, 0.8035], ["O", 0.5157, 0.9296, 0.8769], ["O", 0.5072, 0.4922, 0.8162], ["O", 0.7235, 0.6807, 0.8771], ["O", 0.3716, 0.3737, 0.9835], ["O", 0.9813, 0.8452, 0.6419], ["O", 0.2586, 0.7768, 0.8988], ["Ga", 0.5564, 0.9464, 0.6076], ["Ga", 0.0804, 0.6208, 0.6737], ["O", 0.7564, 0.0326, 0.9486], ["Hf", 0.3953, 0.6261, 0.7893], ["O", 0.0982, 0.471, 0.7058], ["Ga", 0.0808, 0.401, 0.9178], ["Ga", 0.2383, 0.0252, 0.6637], ["O", 0.7172, 0.0254, 0.5373], ["Ga", 0.7775, 0.1751, 0.5252], ["O", 0.6275, 0.6435, 0.9844], ["O", 0.6452, 0.3402, 0.7549], ["Hf", 0.0736, 0.0545, 0.5271], ["Hf", 0.5431, 0.3889, 0.5434], ["Ga", 0.3096, 0.4404, 0.6186], ["O", 0.108, 0.1923, 0.7327], ["O", 0.5864, 0.1053, 0.6258], ["O", 0.5564, 0.3826, 0.8823], ["O", 0.9725, 0.9907, 0.4784], ["O", 0.9713, 0.4521, 0.876], ["O", 0.3692, 0.2202, 0.723], ["Ga", 0.2961, 0.6133, 0.9039], ["O", 0.0241, 0.7278, 0.5349], ["Hf", 0.8812, 0.6125, 0.8438]]}, "structure_after_r2scan": {"lattice_angstrom": [[10.88, 0.0, 0.0], [0.0, 10.88, 0.0], [0.0, 0.0, 31.519]], "sites_fractional": [["Si", 0.0275, 0.0219, 0.4333], ["Si", 0.2265, 0.2368, 0.4315], ["Si", 0.0141, 0.5247, 0.4269], ["Si", 0.2321, 0.7182, 0.4346], ["Si", 0.5214, 0.0013, 0.4346], ["Si", 0.7255, 0.2171, 0.4326], ["Si", 0.5335, 0.5038, 0.4382], ["Si", 0.7213, 0.7325, 0.4333], ["Si", 0.1195, 0.3732, 0.3867], ["Si", 0.3737, 0.1189, 0.3928], ["Si", 0.1305, 0.8713, 0.3916], ["Si", 0.3778, 0.6094, 0.3934], ["Si", 0.6288, 0.3685, 0.3898], ["Si", 0.8764, 0.1192, 0.39], ["Si", 0.6202, 0.8684, 0.3864], ["Si", 0.8708, 0.6351, 0.3878], ["Si", 0.9947, 0.2474, 0.3453], ["Si", 0.2514, 0.9979, 0.347], ["Si", 0.0007, 0.7554, 0.346], ["Si", 0.2512, 0.4971, 0.3461], ["Si", 0.4971, 0.2469, 0.3475], ["Si", 0.7498, 0.9962, 0.346], ["Si", 0.4925, 0.7419, 0.3466], ["Si", 0.7505, 0.499, 0.3464], ["Si", 0.125, 0.125, 0.302], ["Si", 0.375, 0.375, 0.302], ["Si", 0.125, 0.625, 0.302], ["Si", 0.375, 0.875, 0.302], ["Si", 0.625, 0.125, 0.302], ["Si", 0.875, 0.375, 0.302], ["Si", 0.625, 0.625, 0.302], ["Si", 0.875, 0.875, 0.302], ["Si", 0.0, 0.0, 0.2589], ["Si", 0.25, 0.25, 0.2589], ["Si", 0.0, 0.5, 0.2589], ["Si", 0.25, 0.75, 0.2589], ["Si", 0.5, 0.0, 0.2589], ["Si", 0.75, 0.25, 0.2589], ["Si", 0.5, 0.5, 0.2589], ["Si", 0.75, 0.75, 0.2589], ["Si", 0.125, 0.375, 0.2157], ["Si", 0.375, 0.125, 0.2157], ["Si", 0.125, 0.875, 0.2157], ["Si", 0.375, 0.625, 0.2157], ["Si", 0.625, 0.375, 0.2157], ["Si", 0.875, 0.125, 0.2157], ["Si", 0.625, 0.875, 0.2157], ["Si", 0.875, 0.625, 0.2157], ["Si", 0.0, 0.25, 0.1726], ["Si", 0.25, 0.0, 0.1726], ["Si", 0.0, 0.75, 0.1726], ["Si", 0.25, 0.5, 0.1726], ["Si", 0.5, 0.25, 0.1726], ["Si", 0.75, 0.0, 0.1726], ["Si", 0.5, 0.75, 0.1726], ["Si", 0.75, 0.5, 0.1726], ["Si", 0.125, 0.125, 0.1294], ["Si", 0.375, 0.375, 0.1294], ["Si", 0.125, 0.625, 0.1294], ["Si", 0.375, 0.875, 0.1294], ["Si", 0.625, 0.125, 0.1294], ["Si", 0.875, 0.375, 0.1294], ["Si", 0.625, 0.625, 0.1294], ["Si", 0.875, 0.875, 0.1294], ["Si", 0.9958, 0.0055, 0.0869], ["Si", 0.2527, 0.25, 0.0875], ["Si", 0.9983, 0.5013, 0.085], ["Si", 0.2499, 0.7509, 0.0847], ["Si", 0.5015, 0.0002, 0.0853], ["Si", 0.748, 0.253, 0.085], ["Si", 0.4917, 0.5082, 0.0859], ["Si", 0.7524, 0.7481, 0.0845], ["Si", 0.1333, 0.3796, 0.0449], ["Si", 0.3726, 0.1244, 0.0433], ["Si", 0.1227, 0.8814, 0.0453], ["Si", 0.3727, 0.6322, 0.037], ["Si", 0.6177, 0.3823, 0.0451], ["Si", 0.8768, 0.1324, 0.0409], ["Si", 0.6314, 0.8814, 0.0418], ["Si", 0.8729, 0.6175, 0.0385], ["Si", 0.0303, 0.2413, 0.002], ["Si", 0.2245, 0.0238, 0.0006], ["Si", 0.9886, 0.7692, 0.0018], ["Si", 0.2692, 0.4753, 0.9954], ["Si", 0.478, 0.2717, 0.0033], ["Si", 0.7832, 0.98, 0.9975], ["Si", 0.5232, 0.7464, 0.9973], ["Si", 0.7113, 0.5189, 0.9961], ["Hf", 0.6317, 0.3405, 0.8174], ["O", 0.9664, 0.5784, 0.7844], ["O", 0.2092, 0.5029, 0.9459], ["O", 0.0927, 0.1002, 0.6586], ["O", 0.3688, 0.5764, 0.6379], ["Hf", 0.0941, 0.7774, 0.5901], ["O", 0.6028, 0.1598, 0.8276], ["O", 0.8988, 0.2678, 0.722], ["Ga", 0.8196, 0.7819, 0.6523], ["O", 0.187, 0.2882, 0.8886], ["Ga", 0.9755, 0.9985, 0.6368], ["O", 0.3583, 0.025, 0.787], ["Ga", 0.6411, 0.3116, 0.9278], ["O", 0.9195, 0.6389, 0.6978], ["O", 0.9091, 0.4512, 0.5646], ["O", 0.9937, 0.327, 0.962], ["O", 0.4774, 0.7948, 0.6358], ["O", 0.3094, 0.0304, 0.8797], ["O", 0.4201, 0.218, 0.5402], ["O", 0.6843, 0.2602, 0.5669], ["Ga", 0.6494, 0.8798, 0.5139], ["Hf", 0.1334, 0.0971, 0.8735], ["Ga", 0.3408, 0.0967, 0.5711], ["Ga", 0.8306, 0.0756, 0.902], ["O", 0.0872, 0.6163, 0.6189], ["O", 0.1305, 0.426, 0.5369], ["O", 0.3621, 0.2322, 0.8258], ["O", 0.6582, 0.2711, 0.6715], ["O", 0.6996, 0.8387, 0.6139], ["O", 0.3016, 0.5296, 0.8521], ["O", 0.2191, 0.6338, 0.7744], ["O", 0.5512, 0.217, 0.9631], ["O", 0.7672, 0.4457, 0.8413], ["O", 0.8491, 0.2195, 0.8125], ["O", 0.8295, 0.0406, 0.759], ["Hf", 0.05, 0.2808, 0.6834], ["O", 0.276, 0.9634, 0.9589], ["O", 0.788, 0.6305, 0.6263], ["Ga", 0.7546, 0.3546, 0.7152], ["O", 0.5038, 0.9302, 0.4801], ["Hf", 0.373, 0.8321, 0.5307], ["O", 0.9686, 0.1722, 0.8897], ["O", 0.1023, 0.1146, 0.8109], ["O", 0.2164, 0.8838, 0.6285], ["O", 0.7768, 0.9768, 0.857], ["O", 0.1755, 0.1979, 0.5566], ["Ga", 0.4579, 0.9377, 0.7481], ["O", 0.4808, 0.8219, 0.9571], ["O", 0.8223, 0.0481, 0.6586], ["O", 0.053, 0.9525, 0.8966], ["O", 0.6268, 0.6199, 0.444], ["Hf", 0.2563, 0.1832, 0.7728], ["O", 0.4271, 0.3578, 0.6556], ["O", 0.5933, 0.9409, 0.7963], ["O", 0.2783, 0.7358, 0.5729], ["O", 0.4509, 0.9681, 0.5689], ["O", 0.7658, 0.2604, 0.4795], ["Hf", 0.6554, 0.8242, 0.8447], ["O", 0.3023, 0.9387, 0.7117], ["O", 0.1216, 0.6182, 0.4466], ["O", 0.6039, 0.5861, 0.6691], ["O", 0.2944, 0.7658, 0.4776], ["Ga", 0.2301, 0.787, 0.7382], ["O", 0.277, 0.3153, 0.4704], ["O", 0.3996, 0.7805, 0.7597], ["O", 0.9187, 0.2723, 0.6334], ["Hf", 0.4528, 0.056, 0.8394], ["O", 0.1271, 0.1316, 0.4492], ["Hf", 0.0004, 0.5456, 0.5237], ["Ga", 0.2717, 0.3221, 0.5277], ["Ga", 0.1154, 0.5033, 0.7673], ["O", 0.9402, 0.4818, 0.4687], ["O", 0.2165, 0.6992, 0.6877], ["Ga", 0.0919, 0.7952, 0.9079], ["O", 0.7836, 0.8308, 0.7084], ["O", 0.8821, 0.8695, 0.9908], ["O", 0.5175, 0.4392, 0.4844], ["Ga", 0.3156, 0.7419, 0.6379], ["Hf", 0.4779, 0.1857, 0.6748], ["O", 0.5687, 0.027, 0.7122], ["Hf", 0.9125, 0.7435, 0.7527], ["Hf", 0.0243, 0.3202, 0.58], ["O", 0.1249, 0.1318, 0.9866], ["O", 0.7517, 0.2305, 0.8949], ["O", 0.5181, 0.7005, 0.8353], ["O", 0.3462, 0.1156, 0.6333], ["Hf", 0.7414, 0.193, 0.6248], ["O", 0.058, 0.7257, 0.9598], ["O", 0.7198, 0.4493, 0.9506], ["O", 0.1525, 0.3557, 0.6296], ["Ga", 0.9599, 0.1643, 0.7705], ["Ga", 0.7374, 0.0691, 0.8088], ["O", 0.6226, 0.1102, 0.4419], ["O", 0.7541, 0.8011, 0.477], ["Hf", 0.604, 0.6652, 0.6081], ["Ga", 0.4606, 0.5103, 0.6841], ["Ga", 0.8788, 0.3079, 0.8647], ["O", 0.0659, 0.827, 0.7505], ["O", 0.2445, 0.9795, 0.534], ["Ga", 0.377, 0.8941, 0.9177], ["O", 0.4628, 0.5893, 0.9209], ["O", 0.0116, 0.6963, 0.8711], ["Ga", 0.775, 0.5365, 0.6755], ["Ga", 0.2729, 0.3659, 0.8453], ["O", 0.1897, 0.3664, 0.7916], ["O", 0.4259, 0.52, 0.7383], ["O", 0.9364, 0.183, 0.5458], ["Hf", 0.5766, 0.557, 0.8756], ["O", 0.0151, 0.9644, 0.5797], ["O", 0.3622, 0.4256, 0.5643], ["O", 0.5943, 0.5107, 0.5762], ["O", 0.5527, 0.7672, 0.5459], ["Ga", 0.7384, 0.9943, 0.7109], ["O", 0.8029, 0.7485, 0.8048], ["O", 0.5175, 0.9195, 0.8784], ["O", 0.5203, 0.4823, 0.8154], ["O", 0.7269, 0.6732, 0.8785], ["O", 0.3734, 0.3704, 0.9864], ["O", 0.976, 0.8319, 0.6433], ["O", 0.2629, 0.7656, 0.9016], ["Ga", 0.5575, 0.932, 0.6116], ["Ga", 0.0795, 0.6034, 0.6761], ["O", 0.7561, 0.0293, 0.9505], ["Hf", 0.3999, 0.6117, 0.7906], ["O", 0.0957, 0.4556, 0.7086], ["Ga", 0.0851, 0.3925, 0.9196], ["Ga", 0.2404, 0.0123, 0.6646], ["O", 0.7208, 0.0111, 0.5389], ["Ga", 0.7722, 0.1632, 0.5262], ["O", 0.6284, 0.6415, 0.9883], ["O", 0.6485, 0.322, 0.7565], ["Hf", 0.072, 0.0515, 0.5297], ["Hf", 0.5378, 0.373, 0.5432], ["Ga", 0.305, 0.4281, 0.6191], ["O", 0.1027, 0.1852, 0.7353], ["O", 0.5891, 0.0881, 0.6295], ["O", 0.555, 0.3717, 0.8825], ["O", 0.984, 0.9782, 0.48], ["O", 0.9776, 0.4437, 0.8774], ["O", 0.3594, 0.1962, 0.7214], ["Ga", 0.3052, 0.6034, 0.9056], ["O", 0.022, 0.7197, 0.5369], ["Hf", 0.8845, 0.6054, 0.8454]]}, "definitions": "The barrier for holes is the channel's valence edge less the insulator's, and that for electrons is the insulator's conduction edge less the channel's. By our own rule, the glass's valence edge passes over one filled level for every 20 anions, which in oxides usually puts it 0.2 to 0.7 eV under the highest, and with nitrogen can put it further. Its conduction edge passes over up to as many empty levels that are spread over fewer than ten atoms.", "notes_on_the_results": {"why_null": "Most of this design's stacks have no gap, so charge can cross their interfaces and pin the line-up. The mean barriers are left null, as are those of each stack with no gap."}, "run_times": ["r²SCAN and HSE06 on the channel's crystal in our DFT code (8 atoms): 26 s on 16 vCPUs (Intel Xeon).", "melt, quench and vibrations of the glass with PET-MAD, 6 runs (108 atoms): 5,828 to 6,264 s each on 4 vCPUs (AMD EPYC).", "r²SCAN relaxation of the glass in our DFT code, 6 runs (108 atoms): 236 to 1,474 s each on 16 vCPUs (AMD EPYC, Intel Xeon).", "levels of the glass in our DFT code, once with HSE06 and twice with dielectric-dependent PBE0, 6 runs (108 atoms): 441 to 980 s each on 16 vCPUs (AMD EPYC, Intel Xeon).", "melt and quench of the insulator on the channel with PET-MAD, 10 runs (231 atoms): 1,062 to 1,667 s each on 16 vCPUs (AMD EPYC).", "r²SCAN relaxation of the stack in our DFT code, 10 runs (231 atoms): 153 to 307 s each on 16 vCPUs (AMD EPYC, Intel Xeon)."]}